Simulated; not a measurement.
{"formula": "Sc4InS2", "space_group": "Cmcm", "property": "electric field gradients and quadrupole couplings", "method": {"name": "r²SCAN", "program": "dft", "known_error": "In our tests on 74 crystals, 83 quadrupole couplings of various elements lay typically 10% from the measured ones, and within 25% four times in five, though small ones can be far off."}, "notes": ["The gradients are for atoms at rest. Vzz is the tensor's principal value of largest size. A coupling is the size of eQVzz/h, for the isotope's tabulated quadrupole moment Q (Stone, IAEA, INDC(NDS)-0833, 2021). A site's number counts its element's sites in the structure's order.", "Spin–orbit coupling is left out, which can move the gradients at and beside In. In our tests it moved some heavy elements' by next to nothing, and Bi's in Bi₂Se₃ by over half."], "caution": "Some of these results are doubtful; see the notes after them.", "values": {"sites": {"Sc1": {"Vzz_1e21_V_per_m2": 1.46, "asymmetry": 0.18, "isotope": "45Sc", "quadrupole_coupling_size_MHz": 7.75, "highest_NQR_line_MHz": 1.66}, "Sc2": {"Vzz_1e21_V_per_m2": 1.74, "asymmetry": 0.6, "isotope": "45Sc", "quadrupole_coupling_size_MHz": 9.27, "highest_NQR_line_MHz": 1.91}, "Sc3": {"Vzz_1e21_V_per_m2": -1.85, "asymmetry": 0.11, "isotope": "45Sc", "quadrupole_coupling_size_MHz": 9.85, "highest_NQR_line_MHz": 2.11}, "In": {"Vzz_1e21_V_per_m2": 7.75, "asymmetry": 0.07, "Vzz_axis": "along a", "isotope": "115In", "quadrupole_coupling_size_MHz": 145, "highest_NQR_line_MHz": 24.1}, "S": {"Vzz_1e21_V_per_m2": -0.94, "asymmetry": 0.75, "isotope": "33S", "quadrupole_coupling_size_MHz": 1.57, "highest_NQR_line_MHz": 0.855}}}, "structure": {"cell": {"a": 3.689, "b": 12.37, "c": 12.638}, "sites": [["Sc", "4a", 0, 0, 0], ["Sc", "4c", 0, 0.4189, 0.25], ["Sc", "8f", 0, 0.2631, 0.6165], ["In", "4c", 0, 0.1044, 0.25], ["S", "8f", 0, 0.3659, 0.0563]], "relaxed_in": "r²SCAN", "starting_structure": "a guess, made by putting other elements into another crystal's structure, and relaxing or resizing it with learned potentials"}, "ground_state": {"method": "r²SCAN", "program": "dft", "energy_above_hull_meV_per_atom": 6, "magnetic_order": "none"}, "notes_on_the_results": {"notes": ["By Löwdin's projections, In's p orbital along the axis of Vzz holds 0.83 electrons, and the two across it 1.04 each on average. These counts move charge from anions to cations, so they compare only between sites with like neighbours, and to about 0.03 electron. In our tests such counts followed large changes of a gradient, but not always those of about 10%.", "At Sc1, Sc2, Sc3 and S, a coarser mesh of k-points may change the gradient by up to a quarter, or by 0.04 × 10²¹ V/m² where it is small."]}, "run_times": {"this_property": ["r²SCAN single point with electric field gradients, 2 runs (14 atoms): 9 s (324 k-points) and 17 s (648 k-points) on 16 vCPUs (AMD EPYC).", "r²SCAN single point (14 atoms, 324 k-points): 14 s on 16 vCPUs (AMD EPYC).", "Together these used 11 vCPU-minutes."]}}